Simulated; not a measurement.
{"formula": "Y6MoO12", "space_group": "R-3", "property": "point defect", "of": {"defect": "interstitial Y"}, "method": {"name": "DD-RSH-CAM supercell at one k-point, with the atoms relaxed from where r²SCAN left them after a search in PBEsol, and corrected for its size", "program": "VASP 6.6.1, with our DFT code for the band gap and the permittivities, and pydefect 0.10.1 for the correction", "known_error": "This sort of defect wasn't checked systematically, but donors' levels deeper than 0.1 eV were 0.4 eV from measured ones on average, and anion vacancies' 0.2 eV; those tests had no relaxation in the hybrid."}, "notes": ["Charges from +3 to +1 were calculated, in a supercell of 76 atoms whose images lie 9.8 Å apart. There, at one mean-value k-point, away from Γ, VASP relaxed 15 defect structures with PBEsol, and then, with r²SCAN, the best at each charge that the defect held. A relaxation stops, often at its first step in the second functional, once it is predicted to gain under 4 meV more in the first or 8 meV in the second, and that gain is counted. One that runs out of steps may have up to 50 meV left. The size correction (after Kumagai and Oba) uses a static permittivity of 18 to 32 by axis.", "Each charge's spin was chosen at a k-point that splits degenerate levels, and in PBEsol unless another came close there, so a higher one may be the true one. Only its likeliest places were calculated, so a lower one may have been missed. Only the nearest neighbours are listed, so longer bonds may be left out.", "The remaining notes are on the crystal's structure and ground state.", "The gap in r²SCAN is typically 20 to 30% too narrow, by our tests."], "caution": "Some of these results are doubtful; see the notes after them.", "values": {"host_band_gap_eV": 5.13, "stable_charges": [3, 2, 1, 0], "further_charges_may_be_stable": true, "transition_levels": [{"charges": "+3/+2", "above_valence_band_eV": 3.03, "below_conduction_band_eV": 2.11}, {"charges": "+2/+1", "above_valence_band_eV": 4.17, "below_conduction_band_eV": 0.97}, {"charges": "+1/0", "above_valence_band_eV": null, "below_conduction_band_eV": null}], "capture_of_a_carrier": {"charge_before": 2, "captures": "hole", "zero_phonon_line_eV": 3.03, "relaxation_energy_eV": 1.09, "mean_phonon_energy_meV": 79, "huang_rhys_factor": 13.8, "classical_barrier_to_nonradiative_capture_eV": 0.87, "emission_peak_if_radiative_eV": 1.94, "emission_width_at_300_K_eV": 0.72}}, "structure": {"cell": {"a": 9.75, "c": 9.326}, "sites": [["Y", "18f", 0.0424, 0.2551, 0.6439], ["Mo", "3a", 0, 0, 0], ["O", "18f", 0.032, 0.2235, 0.4003], ["O", "18f", 0.038, 0.1828, 0.8879]], "relaxed_in": "r²SCAN", "starting_structure": "a calculated one from the Materials Cloud three-dimensional crystals database, as copied in the data set Massive Atomic Diversity"}, "ground_state": {"method": "r²SCAN", "program": "our DFT code", "energy_above_hull_meV_per_atom": 0, "magnetic_order": "none"}, "notes_on_the_results": {"notes": ["VASP then relaxed the perfect cell and three of the defect's structures in DD-RSH-CAM, on the same lattice. The perfect cell's atoms moved by up to 0.04 Å, which gained 0.31 eV, and the defect's structures were given the same moves beforehand. The valence-band top is the perfect cell's highest level, moved by r²SCAN's step from its k-point to the true top. The gap of 5.13 eV is DD-RSH-CAM's by our DFT code on r²SCAN's structure, plus the 0.40 eV by which relaxing widened it at the cell's k-point. DD-RSH-CAM's share of exact exchange falls from 100% at short range to 22% at long range, which is the inverse of the crystal's electronic permittivity, and is half way between at 0.3 Å. Where a band edge is made of d levels whose shell isn't full, DD-RSH-CAM's gap can be far too wide: by 1 to 3 eV in the monoxides from MnO to NiO (Liu et al., 2020, J. Phys.: Condens. Matter 32, 015502). In our tests it is 0.7 eV too wide in TiO₂, whose shell is empty, and in LiCoO₂, whose cobalt has no moment, it is 6.5 eV where HSE06 gives 4.2.", "With r²SCAN, VASP also ran the states that are stable or nearly so in a larger supercell, of 152 atoms whose images lie 12.9 Å apart, but not every run there finished and came to rest. So they all keep the first cell's energies.", "As the Fermi level rises through the gap, the defect's charge goes from +3 to +2, then +1, then 0. (+3/+2) lies 3.03 eV above the valence-band top and 2.11 eV below the conduction-band bottom. (+2/+1) lies 4.17 eV above the valence-band top and 0.97 eV below the conduction-band bottom. (+1/0) isn't settled: at a charge of 0, its electron might trap itself in so polar a crystal, and no distortion that would trap it was calculated. It isn't known whether the defect can turn negative.", "Counting from the valence-band top, the study from r²SCAN's energies, in HSE06's gap of 3.6 eV, has (+3/+2) at 2.51 eV; (+2/+1) at 3.43 eV; (+1/0) not settled. That puts (+3/+2) 1.14 eV and (+2/+1) 0.21 eV below HSE06's conduction-band bottom.", "At a charge of +3, it has 6 O at 2.21 Å. At a charge of +2, with one unpaired electron and 78% of the atoms' spin on one Mo, it has 6 O at 2.20 to 2.25 Å. At a charge of +1, it has 6 O at 2.19 to 2.31 Å and 1 Mo at 2.63 Å.", "The defect's own relaxation in DD-RSH-CAM gained 0.05 eV at +3, 0.05 eV at +2 and 0.20 eV at +1.", "At a charge of +2 the defect can capture a hole from the valence-band top, which frees 3.03 eV. The atoms then move, by 1.6 amu^½ Å in mass-weighted distance, and give 1.09 eV to phonons, so the emission peaks at 1.94 eV. Of that relaxation, 0.28 eV is the correction for the cell's size, mostly for the ions' polarisation beyond it. The motion and its forces are only those within the cell. By the forces that set off that motion, the phonons' mean energy is 79 meV, and so the Huang–Rhys factor is 14. That makes the band 0.69 eV wide at half its height in the cold, and 0.72 eV at 300 K. The two states' parabolas cross 0.87 eV up, which is the classical barrier to capture without light. Any error in DD-RSH-CAM's gap passes into these energies. Stiff modes rule the phonons' mean energy, so the Huang–Rhys factor is a lower bound. This hybrid's light wasn't checked against measurement."]}, "run_times": {"this_property": ["Our DFT code, r²SCAN DFPT permittivity and Born charges with their ground state (19 atoms, 81 k-points, further k-points of its own for the field's response): 16 s on 16 vCPUs (AMD EPYC).", "Our DFT code, RPA@r²SCAN dielectric matrix at one q-point with its ground state (19 atoms, 4 k-points, 1,068 empty bands, 150 eV screening cutoff): 23 s on 16 vCPUs (AMD EPYC).", "Our DFT code, DD-RSH-CAM single point (19 atoms, 54 k-points): 72 s on 16 vCPUs (AMD EPYC).", "Our DFT code, DD-RSH-CAM's screened stand-in single point with band energies (19 atoms, 54 k-points, bands at 5 k-points): 2.8 min on 16 vCPUs (AMD EPYC).", "Our DFT code, r²SCAN single point (19 atoms, 54 k-points): 7 s on 4 vCPUs (Intel Xeon 6975P-C).", "Our DFT code, HSE06 single point with band energies (19 atoms, 54 k-points, bands at 5 k-points): 1.8 min on 16 vCPUs (AMD EPYC).", "Our DFT code, r²SCAN single point with band energies (19 atoms, 100 k-points, bands at 4 k-points): 10 s on 4 vCPUs (Intel Xeon Platinum 8488C).", "Our DFT code, r²SCAN DFPT Γ-point phonons, permittivity and Born charges with their ground state (19 atoms, 81 k-points, further k-points of its own for the field's response): 40 s on 16 vCPUs (AMD EPYC).", "pydefect, finite-size charge corrections, 25 runs: 2 to 3 s each on 4 vCPUs, summing to 61 s.", "Its runs, timed or not, include those on the perfect crystal, and the semilocal search for the defect's structures."]}}